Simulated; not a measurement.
{"formula": "Mg4Ag2Zn2Ga", "space_group": "P-1", "property": "optical response and colour of a metal", "method": {"name": "r²SCAN", "program": "dft", "known_error": "In our tests on 21 metals, its reflectance near 633 nm missed the measured one by 4 percentage points in the median, but by 19 to 28 in copper, TiN and AuAl₂, and in an earlier test by 38 in VN."}, "notes": ["The spectrum is that of independent particles, without local fields or spin–orbit coupling. The free electrons' damping isn't calculated, but taken as 0.1 eV. The transitions between bands are smeared by 0.1 eV, and their lifetimes, which would smooth peaks and dips, are left out.", "A reflectance is a flat surface's at normal incidence, and the colour is that of its mirror reflection in daylight. They and ε are means over polarisations. The film is free-standing and has that mean ε, and the sunlight is AM1.5G. The sphere is far smaller than the wavelength, and a value for a range is a mean over photon energy.", "r²SCAN puts the filled d bands of Ag too high, so any transitions from them begin too low, in a true metal by some tenths of an eV.", "The lowest plasmon is taken as the first energy at which ε₁ rises through zero with an ε₂ under 2, or under 5 if that zero is sharp. The strongest peak of energy loss can lie far higher. Over 8 eV ε₁ often grazes zero, so the plasmon can be many eV wide, and another zero could have counted. Its energy hasn't been tested against measurement."], "values": {"unscreened_plasma_energy_of_free_electrons_eV": 5.38, "least_unscreened_plasma_energy_over_polarisations_eV": 4.42, "polarisation_of_plasmon_and_onset": "in the direction in which the crystal conducts best", "lowest_plasmon_eV": 10.86, "interband_onset_eV": null, "reflectance_percent": {"450 nm": 78, "550 nm": 77, "633 nm": 78, "650 nm": 78}, "permittivity_at_633_nm": {"ε1": -26, "ε2": 27}, "interband_ε2": {"0.5 eV": 104, "0.75 eV": 87, "1 eV": 58, "1.25 eV": 51, "1.5 eV": 45, "2 eV": 25, "3 eV": 8.7, "5 eV": 1.9}, "plasmonic_quality_−ε1/ε2_at_633_nm": 0.95, "colour_CIELAB": {"L*": 91, "a*": 0, "b*": 0, "C*": 0}, "sunlight_absorbed_by_an_opaque_piece_percent": 23, "daylight_through_a_10_nm_film_percent": 15, "width_of_hyperbolic_range_eV": 0.0, "absorption_of_a_small_sphere_in_water_um2_per_um3": {"400 to 700 nm": 8.8, "700 to 1350 nm": 2.5}, "mean_interband_ε2_from_800_to_2500_nm": 67}, "structure": {"cell": {"a": 5.197, "b": 5.217, "c": 6.637, "alpha": 71.27, "beta": 72.84, "gamma": 82.84}, "sites": [["Mg", "2i", 0.3319, 0.772, 0.6913], ["Mg", "2i", 0.4035, 0.7994, 0.2184], ["Ag", "2i", 0.2081, 0.3809, 0.13], ["Zn", "2i", 0.1663, 0.332, 0.578], ["Ga", "1a", 0, 0, 0]], "relaxed_in": "r²SCAN", "starting_structure": "a calculated one from the Alexandria database"}, "ground_state": {"method": "r²SCAN", "program": "dft", "energy_above_hull_meV_per_atom": 112, "magnetic_order": "none"}, "notes_on_the_results": {"notes": ["The free electrons' plasma energy is 5.38 eV (6.2 at 56° from c, 5.4 at 41° from a and 4.4 at 36° from c). The plasmon is given for light polarised in the direction in which the crystal conducts best. With the transitions between bands, the lowest plasmon lies at 10.86 eV, where that polarisation's ε₁ rises through zero and ε₂, with the free electrons' part, is 0.75.", "For light polarised in the direction in which the crystal conducts best, the ε₂ of the transitions between bands is already over 1 at 0.3 eV, the lowest energy that is looked at, so no onset is given. A clear window, in which it stays under 1 just above the plasmon, is looked for only where the plasmon lies under 5 eV.", "At 633 nm, depending on the polarisation, the reflectance runs from 75 to 80%, a contrast of 5 points.", "The absorption of a small sphere of it in water has no strong, clear peak between 0.5 and 5 eV, but rises to 230 μm² per μm³ by 5 eV. The sphere's plasmon needs ε₁ near −3.5 and a small ε₂.", "From 0.43 eV to 0.65 eV, ε₁ is negative for one polarisation and positive for another. But to count as hyperbolic it has to be larger in size than ε₂ in both, and no such range is 0.05 eV wide. Within that stretch it comes nearest at 0.52 eV, where ε is −119 + 138i at 51° from a and 15 + 120i at 30° from b."]}, "run_times": {"this_property": ["r²SCAN single point with independent-particle optics (9 atoms, 420 k-points, 210-point k-mesh for the optics, 107 bands, k·p interpolation between the k-points): 48 s on 16 vCPUs (AMD EPYC)."]}}